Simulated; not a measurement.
{"formula": "IrSn4", "space_group": "P3_121", "property": "vacancy", "of": {"defect": "Ir vacancy", "charge": 0}, "method": {"name": "r²SCAN supercell, relaxed in a fixed cell", "program": "dft", "known_error": "In 25 pure metals the vacancy's energy was 0.3 eV from the measured one on average and up to 1.1 eV off; no alloy or metallic compound was checked, and of magnetic compounds only two oxides, whose O vacancies were 0.3 and 0.9 eV too high."}, "notes": ["It is in a supercell of 60 atoms that repeats every 11.0 Å.", "In the compound the chemical potential of Ir is at most its element's, and wherever it is lower, the vacancy costs less by as much.", "The values leave out spin–orbit coupling.", "The remaining notes are on the crystal's structure and ground state.", "r²SCAN puts grey tin, the reference for Sn, about 0.1 eV per atom too far below white tin, the metal (against the real difference in Mehl et al., arXiv:2010.07168). So a metal's formation energy can be about 0.1 eV too high for each Sn atom, as our fit to measured intermetallics also finds, with a wide scatter. That changes its energy above the hull only where elemental Sn is a competing phase."], "values": {"formation_energy_with_its_atom_put_in_its_element_eV": 2.59, "the_same_with_no_atom_moved_eV": 2.67, "element_as": "fcc Ir (space group Fm-3m)", "change_of_net_moment_muB": 0.0}, "structure": {"cell": {"a": 6.849, "c": 8.617}, "sites": [["Ir", "3a", 0.3117, 0, "1/3"], ["Sn", "3b", 0.0842, 0, "5/6"], ["Sn", "3b", 0.6289, 0, "5/6"], ["Sn", "6c", 0.2341, 0.4952, 0.9344]], "relaxed_in": "r²SCAN", "starting_structure": "a calculated one from the Materials Cloud three-dimensional crystals database, as copied in the data set Massive Atomic Diversity"}, "ground_state": {"method": "r²SCAN", "program": "dft", "energy_above_hull_meV_per_atom": 13, "magnetic_order": "none"}, "notes_on_the_results": {"notes": ["Relaxing moves the nearest atoms: 8 Sn by between 0.08 Å inwards and 0.03 Å outwards.", "A learned potential (PET-OMat) gave DFT its first guess, and found no other low minimum by pushing the atoms around this vacancy."]}, "run_times": {"this_property": ["The learned potential PET-OMat, relaxations of a supercell with a vacancy (59 atoms, 1 defect position): 24 s on 16 vCPUs (AMD EPYC).", "r²SCAN relaxation in a fixed cell, 2 runs (18 k-points, 5 steps): 92 s (59 atoms) and 95 s (60 atoms) on 16 vCPUs (AMD EPYC).", "r²SCAN single point, 5 runs: from 52 s (59 atoms, 18 k-points) to 4.2 min (59 atoms, 128 k-points) on 16 vCPUs (AMD EPYC), summing to 9.8 min.", "r²SCAN single point (15 atoms, 72 k-points): 32 s on 4 vCPUs (AMD EPYC).", "Together these used 3.6 vCPU-hours.", "Its runs, timed or not, include those on the perfect crystal, but not any shared ones behind its element's energy."]}}